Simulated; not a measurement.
{"formula": "Li3Fe2(PO4)3", "space_group": "P2_1/c", "property": "magnetic ground state among collinear orders", "method": {"name": "r²SCAN+U (U = 2.5 eV on Fe)", "program": "dft", "known_error": "On oxides and halides with a U in our tests, it told rightly whether a magnet has a net moment or is an antiferromagnet in 158 of 184, missed measured ordered moments by 0.3 μB on average, and gave an order to 10 of 11 that really have none. Its competing phases and elements may have used any of our builds. Put on one zero, their energies agreed within 0.13 meV per atom in nine of ten, but about one magnetic run in fifty ended in another state."}, "notes": ["The moments are spins alone, and a site's is that within a sphere whose radius is about 0.4 of its atom's shortest bond.", "A label such as Fe1 counts that element's sites, in the structure's order.", "In our tests on oxides, the gap in r²SCAN with a U missed measured ones by 0.5 eV on average, and was about as often too wide as too narrow."], "caution": "Some of these results are doubtful; see the notes after them.", "structure": {"cell": {"a": 8.64, "b": 8.656, "c": 14.846, "beta": 125.39}, "sites": [["Li", "4e", 0.0372, 0.2297, 0.3183], ["Li", "4e", 0.345, 0.5636, 0.2875], ["Li", "4e", 0.384, 0.2314, 0.1854], ["Fe", "4e", 0.1338, 0.5438, 0.3895], ["Fe", "4e", 0.3656, 0.5407, 0.1059], ["P", "4e", 0.0402, 0.0994, 0.6473], ["P", "4e", 0.2528, 0.6099, 0.6482], ["P", "4e", 0.4571, 0.2442, 0.0036], ["O", "4e", 0.0105, 0.2416, 0.1801], ["O", "4e", 0.0648, 0.5257, 0.2292], ["O", "4e", 0.0938, 0.597, 0.6647], ["O", "4e", 0.1226, 0.5549, 0.9688], ["O", "4e", 0.1766, 0.5877, 0.5275], ["O", "4e", 0.2328, 0.0978, 0.6622], ["O", "4e", 0.267, 0.1611, 0.9239], ["O", "4e", 0.3414, 0.726, 0.1865], ["O", "4e", 0.3807, 0.6298, 0.4239], ["O", "4e", 0.4083, 0.0134, 0.2174], ["O", "4e", 0.4373, 0.1633, 0.5853], ["O", "4e", 0.4927, 0.1535, 0.4339]], "relaxed_in": "r²SCAN+U (U = 2.5 eV on Fe)", "starting_structure": "a calculated one from the Materials Project"}, "values": {"magnetic_order": "antiferromagnetic", "kind_of_order_is_decided_in_this_method": true, "net_moment_μB_per_formula_unit": 0.0, "site_moments_μB": {"Fe1": [3.99, -3.99], "Fe2": [3.98, -3.98], "O1": [0.06, -0.06], "O2": [0.04, -0.04], "O3": [0.05, -0.05], "O4": [0.09, -0.09], "O5": [0.09, -0.09], "O6": [0.04, -0.04], "O7": [0.06, -0.06], "O8": [0.05, -0.05], "O9": [0.06, -0.06], "O10": [0.04, -0.04], "O11": [0.08, -0.08], "O12": [0.09, -0.09]}, "list_of_orders": [{"order": "the ground state's order (spins opposed in none of the Fe1–Fe2 pairs at 4.45 Å and all of the Fe2–Fe2 pairs at 4.92 Å)", "energy_meV_per_magnetic_atom": -16.5}, {"order": "spins opposed in all of the Fe1–Fe2 pairs at 4.45 Å and none of the Fe2–Fe2 pairs at 4.92 Å", "energy_meV_per_magnetic_atom": -16.4}, {"order": "spins opposed in half of the Fe1–Fe2 pairs at 4.45 Å and half of the Fe2–Fe2 pairs at 4.92 Å", "energy_meV_per_magnetic_atom": -14.6}, {"order": "parallel spins", "energy_meV_per_magnetic_atom": 0}]}, "ground_state": {"method": "r²SCAN+U", "program": "dft", "energy_above_hull_meV_per_atom": 0}, "notes_on_the_results": {"notes": ["By their coarse meshes of k-points, the list's energies can be several meV off.", "Spins are parallel out to 4.45 Å, and opposed in all of the Fe2–Fe2 pairs at 4.92 Å and in all of the Fe1–Fe1 pairs at 5.05 Å. The spins form (100) layers 1.6 to 1.9 Å apart, two up and two down.", "This is the lowest state found from 53 collinear starts. The list's distances and energies, per Fe, are from rougher runs with fewer k-points, on the structure relaxed from parallel spins. With the full k-points, and relaxed only where that promised a gain, this state lies 16.5 meV per Fe below parallel spins. Relaxing this order promised next to no gain, so its structure is the one to which the parallel start relaxed. The list leaves out further states, from −13.1 up."]}}